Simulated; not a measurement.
{"material": "amorphous Al₅₄La₄₆ oxide", "family": "amorphous high-κ oxides", "design": {"base": "Al", "second": "La", "second_percent": 46, "third": null, "third_percent": 0, "fourth": null, "fourth_percent": 0, "nitrogen": 0}, "nominal_atomic_percent": {"Al": 21.6, "La": 18.4, "O": 60.0}, "method": "One cell of this glass, which learned potentials quenched from the melt and DFT then relaxed. One cell's values scatter about the glass's. Springs kept the hot anions from pairing. So fast a quench leaves more disorder than a real glass has, and the composition may really crystallise or unmix. VASP then calculated the cells in r²SCAN+rVV10 at one k-point, without spin. A cell counts as relaxed if no force is over 0.15 eV/Å. A learned potential proposes how the ions follow a strain or a field, and directions in which it slides are pinned. That can leave one cell's modulus a fifth too high. The moduli are Voigt's averages, an upper bound. Neighbours are counted within 1.32 times the cation's usual distance to its three nearest anions, and their means are over the cations. The mean bond length averages each kind of bond's median. The formation energy is from the elements' crystals and molecules, whose runs had their own cutoff and k-meshes, with no correction. The electrons' responses are plain r²SCAN's. The spectrum is of independent electrons on a finer mesh, with the empty bands raised by HSE06's shift. Tauc's line is fitted where α is 30,000 to 200,000 per cm, and no gap is given where it ends well below the cells' lowest transitions. The index is at 633 nm, from ε∞ in a finite field, with that spectrum's dispersion.", "check_against_measurements": {"summary": "Against measurements on dense films and bulk glasses of oxides and oxynitrides, this method's mean error, and its root-mean-square error in a change, were: density 1% low and 5% (45 cases); Young's modulus 18% low and 21% (29 cases); index 1% high and 3% (34 cases); dielectric constant κ 3% low and 37% (76 cases); Tauc gap 13% low and 23% (31 cases, and 1 with no value). Over amorphous materials of all sorts, they were 1% high and 2% for 50 bond lengths, and 1% high and 13% for 53 coordination numbers. No formation energy or thermal conductivity was compared.", "properties": {"density": {"bar": "met", "least_change_taken_as_resolved": "12%"}, "Young's modulus": {"bar": "missed, with an error in a change of 21% (23% among films), against a bar of 11% and 64% for predicting no change", "least_change_taken_as_resolved": "26%"}, "refractive index": {"bar": "missed, with an error in a change of 4.1% among films, against a bar of 3.5% and 19% for predicting no change", "least_change_taken_as_resolved": "7%"}, "dielectric constant κ": {"bar": "missed, with an error in a change of 37% (45% among films), against a bar of 15% and 90% for predicting no change", "least_change_taken_as_resolved": "57%"}, "Tauc gap": {"bar": "missed, with an error in a change of 23%, against a bar of 9% and 39% for predicting no change", "least_change_taken_as_resolved": "26%"}, "mean bond length": {"bar": "missed, with an error in a change of 2.7% among films, against a bar of 2% and 22% for predicting no change", "least_change_taken_as_resolved": "4%"}, "mean coordination number": {"bar": "missed, with an error in a change of 13% (15% among films), against a bar of 10% and 69% for predicting no change", "least_change_taken_as_resolved": "17%"}}}, "known_limit": "In the comparison with measurements, five of nine films with much La or Zr had a calculated κ of 1.6 to 1.8 times the measured one, though two of LaLuO₃ had a third too little. So a rise in κ that comes from adding either may not be real.", "atoms_in_the_cell": {"Al": 22, "La": 18, "O": 60}, "density_g_per_cm3": 4.816, "youngs_modulus_gpa": 93.581, "mean_coordination": 5.475, "mean_bond_length_angstrom": 2.183, "formation_energy_ev_per_atom": -3.482, "static_dielectric_constant": 15.931, "refractive_index": 1.87, "tauc_gap_ev": 5.471, "bulk_modulus_gpa": 90.138, "shear_modulus_gpa": 35.261, "electronic_dielectric_constant": 3.416, "hse06_gap_between_levels_at_gamma_ev": 5.078, "failures": [], "structure_from_the_learned_potential": {"cubic_cell_side_angstrom": 11.186, "positions_angstrom": {"Al": [[2.895, 7.007, 4.528], [4.941, 2.969, 2.724], [8.87, 7.938, 5.946], [7.119, 6.094, 6.991], [4.601, 0.76, 4.92], [2.432, 2.129, 0.894], [10.819, 10.812, 10.498], [2.6, 6.407, 1.581], [6.599, 0.923, 6.829], [8.012, 9.106, 2.979], [10.328, 9.536, 7.602], [9.835, 10.567, 4.854], [7.746, 3.326, 2.769], [3.135, 4.695, 10.308], [6.189, 5.408, 9.581], [2.443, 1.989, 6.588], [5.967, 3.381, 5.354], [2.44, 10.162, 0.416], [9.284, 4.979, 8.913], [1.868, 10.706, 8.708], [9.493, 5.494, 3.546], [7.203, 0.808, 3.745]], "La": [[1.785, 3.63, 3.804], [10.151, 0.9, 2.049], [0.994, 7.506, 9.594], [1.722, 10.228, 5.488], [5.724, 9.132, 6.3], [7.771, 10.62, 9.282], [4.499, 1.896, 9.075], [8.289, 7.483, 0.333], [11.141, 5.865, 6.222], [5.925, 6.254, 3.642], [3.878, 5.531, 7.194], [10.972, 4.727, 0.691], [9.616, 2.412, 6.039], [5.529, 10.943, 1.183], [0.698, 2.915, 8.906], [0.071, 8.344, 2.553], [4.596, 7.944, 10.42], [7.961, 2.67, 11.015]], "O": [[9.699, 6.771, 4.725], [1.467, 5.076, 9.785], [2.797, 0.635, 7.718], [7.316, 2.613, 4.492], [0.652, 10.287, 0.706], [3.155, 0.58, 0.58], [4.701, 4.435, 9.422], [7.163, 7.313, 5.695], [0.06, 10.513, 3.78], [9.416, 0.59, 10.949], [6.359, 6.433, 10.962], [2.967, 1.552, 4.985], [10.159, 9.561, 9.426], [2.6, 9.664, 9.906], [0.807, 2.347, 1.534], [7.602, 4.438, 9.374], [6.48, 0.095, 5.304], [9.28, 9.333, 1.776], [3.078, 7.033, 8.709], [6.258, 3.618, 1.799], [4.03, 10.302, 5.228], [5.967, 6.614, 8.245], [6.221, 4.749, 6.351], [10.327, 4.123, 7.627], [0.734, 2.252, 6.383], [7.18, 7.682, 2.444], [7.744, 1.515, 2.139], [8.83, 9.174, 4.568], [6.614, 9.328, 10.795], [9.966, 3.547, 10.086], [9.024, 0.778, 4.249], [4.797, 3.967, 4.186], [2.957, 3.317, 7.592], [8.367, 9.26, 7.302], [5.282, 2.042, 6.336], [10.578, 4.273, 4.384], [1.608, 8.173, 4.446], [7.852, 4.94, 3.56], [4.342, 7.274, 5.518], [10.51, 8.006, 6.763], [1.444, 7.52, 0.762], [9.242, 3.487, 1.755], [6.863, 10.375, 2.968], [1.067, 9.539, 7.714], [2.78, 2.946, 10.544], [3.619, 6.767, 2.954], [5.813, 10.986, 7.937], [8.028, 1.515, 7.566], [1.489, 5.234, 2.257], [9.952, 6.252, 10.072], [3.845, 9.268, 1.028], [3.608, 5.896, 0.274], [5.266, 1.299, 3.337], [3.353, 2.962, 2.099], [9.894, 6.352, 2.019], [8.758, 6.064, 7.479], [2.205, 5.539, 5.315], [10.411, 10.917, 6.446], [0.736, 0.584, 9.532], [6.188, 1.17, 10.471]]}}, "structure_relaxed_by_dft": {"cubic_cell_side_angstrom": 11.181, "positions_angstrom": {"Al": [[2.897, 6.993, 4.518], [4.927, 2.97, 2.731], [8.878, 7.906, 5.962], [7.112, 6.098, 6.982], [4.601, 0.746, 4.922], [2.429, 2.136, 0.893], [10.821, 10.81, 10.505], [2.585, 6.402, 1.577], [6.582, 0.917, 6.841], [8.02, 9.095, 2.996], [10.326, 9.514, 7.611], [9.828, 10.562, 4.874], [7.738, 3.323, 2.769], [3.123, 4.703, 10.275], [6.184, 5.408, 9.574], [2.45, 1.995, 6.576], [5.964, 3.376, 5.367], [2.461, 10.186, 0.408], [9.284, 4.99, 8.895], [1.867, 10.711, 8.703], [9.477, 5.483, 3.531], [7.201, 0.813, 3.755]], "La": [[1.772, 3.609, 3.81], [10.148, 0.886, 2.059], [0.991, 7.506, 9.584], [1.717, 10.203, 5.497], [5.723, 9.113, 6.299], [7.78, 10.616, 9.266], [4.481, 1.884, 9.101], [8.293, 7.498, 0.321], [11.145, 5.847, 6.189], [5.912, 6.243, 3.615], [3.89, 5.515, 7.173], [10.967, 4.737, 0.688], [9.606, 2.405, 6.048], [5.562, 10.934, 1.186], [0.699, 2.918, 8.884], [0.063, 8.316, 2.582], [4.593, 7.939, 10.424], [7.964, 2.68, 11.004]], "O": [[9.704, 6.77, 4.699], [1.452, 5.078, 9.746], [2.784, 0.64, 7.705], [7.307, 2.606, 4.496], [0.672, 10.302, 0.709], [3.193, 0.607, 0.542], [4.702, 4.426, 9.419], [7.159, 7.309, 5.679], [0.06, 10.51, 3.798], [9.414, 0.594, 10.95], [6.362, 6.429, 10.959], [2.973, 1.544, 4.975], [10.167, 9.549, 9.442], [2.619, 9.68, 9.897], [0.803, 2.334, 1.548], [7.603, 4.45, 9.344], [6.468, 0.099, 5.311], [9.287, 9.338, 1.787], [3.09, 7.02, 8.707], [6.246, 3.623, 1.806], [4.029, 10.286, 5.236], [5.968, 6.623, 8.243], [6.223, 4.74, 6.367], [10.302, 4.131, 7.607], [0.742, 2.28, 6.342], [7.185, 7.678, 2.45], [7.743, 1.519, 2.142], [8.833, 9.162, 4.586], [6.62, 9.332, 10.783], [9.966, 3.562, 10.065], [9.015, 0.771, 4.257], [4.792, 3.963, 4.199], [2.948, 3.322, 7.596], [8.386, 9.23, 7.319], [5.268, 2.038, 6.344], [10.56, 4.256, 4.361], [1.601, 8.149, 4.451], [7.837, 4.927, 3.577], [4.346, 7.264, 5.505], [10.537, 7.994, 6.753], [1.416, 7.507, 0.76], [9.226, 3.508, 1.745], [6.878, 10.373, 2.986], [1.067, 9.529, 7.726], [2.747, 2.965, 10.538], [3.617, 6.763, 2.939], [5.802, 10.967, 7.948], [8.016, 1.509, 7.575], [1.469, 5.246, 2.276], [9.941, 6.27, 10.053], [3.846, 9.276, 1.035], [3.583, 5.893, 0.261], [5.267, 1.297, 3.34], [3.341, 2.971, 2.102], [9.867, 6.353, 2.004], [8.761, 6.093, 7.448], [2.211, 5.526, 5.312], [10.407, 10.909, 6.466], [0.73, 0.589, 9.524], [6.198, 1.177, 10.465]]}}, "run_times": ["melt and quench on the learned potential PET-MAD-S 1.6 (with VASP's single points, to correct its pressure), 6 runs (100 atoms): 3,778 to 7,904 s each on 4 vCPUs (AMD EPYC, Intel Xeon).", "r²SCAN+rVV10 relaxation in VASP, 6 runs (100 atoms): 300 to 2,485 s each on 16 vCPUs (AMD EPYC, Intel Xeon).", "r²SCAN response to a field in VASP, 4 runs (100 atoms): 2,413 to 3,812 s each on 16 vCPUs (AMD EPYC).", "r²SCAN+rVV10 force constants in VASP, 4 runs (100 atoms): 743 to 1,813 s each on 16 vCPUs (AMD EPYC, Intel Xeon).", "r²SCAN+rVV10 elastic constants in VASP, 6 runs (100 atoms): 1,169 to 2,961 s each on 16 vCPUs (AMD EPYC, Intel Xeon).", "HSE06 levels in VASP, 4 runs (100 atoms): 340 to 462 s each on 16 vCPUs (AMD EPYC, Intel Xeon).", "r²SCAN optical spectrum in VASP, 4 runs (100 atoms): 1,142 to 1,576 s each on 16 vCPUs (AMD EPYC, Intel Xeon).", "r²SCAN response to a field in VASP (again, by damped steps, as the Born charges had missed their sum rule) (100 atoms): 3,593 s on 16 vCPUs (AMD EPYC)."]}